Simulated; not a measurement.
{"property": "core-level binding energies and their shifts (XPS)", "surface": "Si(111), with one H on each top Si atom", "species": "Hhfac (hexafluoroacetylacetone (enol)), after a reaction on the surface. It has become C5H3F6O2 (with H from the slab, bonded to the surface's Si). Within the slab 1 Si–H bond opened.", "structure_from": "r²SCAN+rVV10 in our DFT code relaxed it, after a search with a learned potential. That search was for the whole adsorbate and met this product on the way, so other products may lie lower, and the barrier to it wasn't calculated. In that functional it lies at -1.61 eV from the clean slab and the free adsorbate.", "series": ["Core levels of the products of the adsorption of the β-diketones on Si(111), with one H on each top Si atom, changing the end groups", "Core levels of the products of the adsorption of Hhfac on H-ended Si, changing the face", "Core levels of the products of the adsorption of Hhfac on Si(111), changing how the surface is ended"], "slab": "The slab was cut from the bulk crystal, with 3 bilayers and an H-capped back. The lowest bilayer and its H are held. Here its cell has 54 Si, 20 H, 2 O, 5 C and 6 F in all, on 1.15 nm², which makes 0.87 of the added species per nm².", "definition": "A binding energy is the energy that takes one electron out of that atom's core shell, with the other electrons relaxed and the nuclei held, as in the main line of an X-ray photoelectron spectrum (XPS). It counts from the clean face's vacuum level, with the substrate's own lines held where they are on the clean face, as spectra are aligned in practice. A measured spectrum counts from the sample's Fermi level, and so lies several eV lower, so it's the distances between the lines here, the substrate's included, that compare with one. A shift is this line less the other, so that a positive one is a higher binding energy. Its initial-state part is the change in the depth of the shell's Kohn–Sham level without a hole, and its final-state part is the rest, which is negative where the hole is better screened. Satellites, multiplets and vibrations are left out.", "method": "Plane-wave PAW DFT in VASP 6.6.1, in r²SCAN, HSE06 and PBEsol, all on that one structure, with a cutoff of 450 eV, real-space projectors, Gaussian smearing of 0.05 eV, a shifted 2×2 mesh, and the Coulomb kernel cut off across the vacuum. The PAW files are Si_GW, H, O, C and F. Each energy is the difference of two self-consistent total energies, with and without the hole (ΔSCF). The hole is spherical and has no spin, and the rest of the core is frozen. The runs have no spin. The electron leaves the slab. Our own classical correction turns the thin slab, with a hole in every cell, into a thick solid with one hole. It treats the hole as a charge in a layered dielectric (after Komsa and Pasquarello, Phys. Rev. Lett. 110, 095505, 2013), whose permittivity is the slab's own answer to a field in r²SCAN. With a hole the bands' fillings are held, with few or no empty bands, so VASP's warnings of too few bands and of their order are expected. The energy is minimised until a step gains under 3 meV, or for at most 16 steps (twice, if those still gain over 30), in PBEsol from the ground state's orbitals, and then in each other functional from the last one's. That aims at the state which grows out of the ground state, though where the hole pulls an empty level down, electrons can drift into it. HSE06 took one point of that mesh, plus r²SCAN's change from there to the whole mesh. Charges are Bader's, from critic2, and count the hole's own. They're only a rough guide to a shift, since a hole makes its atom's basin swell, and the border between two atoms of one element moves easily. So a species' gain of Bader electrons overstates what the hole draws from the slab, most of all where its atom is bonded to the surface. A bond here is a distance within about 0.4 Å of the sum of two covalent radii.", "scale": "The calculation gives only differences, so each functional is made to match one measured line of each element, which no shift depends on: O 1s at 539.9 eV in H2O gas (as given by Ozaki et al., 2016); F 1s at 694.31 eV in HF gas (as given by Beach, 1985); C 1s at 290.84 eV in CH4 gas (as given by Wang and Chong, 2025); Si 2p3/2 at 107.1 eV in SiH4 gas (our estimate from the 107.3 eV that Ozaki et al., 2016 give for Si 2p, which we take for the doublet's centre).", "known_errors": "Our lab check was on bare and ended faces of Si, Ge, diamond and SiC, small organic molecules on Si and Ge, and bare III–V faces. r²SCAN missed 31 measured shifts between two lines of one element in one sample by 0.12 eV on average, or 25% of their mean size (HSE06 by 0.12 eV and PBEsol by 0.14 eV), and by 0.6 at most, and had the right sign in 24 of the 25 of 0.2 eV or more. It missed 6 distances between lines of unlike elements by 0.17 eV on average, or 0.06% (HSE06 by 0.16 eV and PBEsol by 0.24 eV), and by 0.3 at most. In a change of those from one species or surface to another it missed by 0.23 eV, or 25% of the changes' mean size. That met our own marks. It had no case like this one, with such a species on this sort of substrate, so these values' errors may be larger. On the molecules by which we chose the PAW files, r²SCAN's shifts differed on average from those of all-electron PySCF, whose whole core relaxes, by 0.03 eV for O (2%; 8 molecules; 0.05 eV in the final-state part alone), 0.03 eV for F (3%; 8 molecules; 0.01 eV in the final-state part alone), 0.05 eV for C (1%; 10 molecules; 0.03 eV in the final-state part alone) and 0.18 eV for Si (7%; 6 molecules; 0.11 eV in the final-state part alone). In tests on a few insulators and semiconductors, a line moved by 0.03 eV on average and 0.16 at most with the holes twice as far apart, at the same coverage (21 holes, in PBEsol); by 0.03 eV on average and 0.10 at most with a thicker slab (9 holes, in PBEsol); by 0.01 eV on average and 0.08 at most with a finer k-mesh (15 holes, in PBEsol); by 0.03 eV on average and 0.13 at most with a cutoff of 600 eV and exact projectors (9 holes, in r²SCAN). No shift of a surface species from a free molecule was checked against measurements, and such a one also has the error of the face's vacuum level. The lines are for this coverage, and include the field of the species in the other cells. In three PBEsol tests outside metals, a quarter of the coverage moved a line by 0.14 to 0.37 eV, or 14 to 27% of the species' change to the vacuum level. A line also depends on its structure: bonds 0.02 Å shorter moved one molecule's Hf 4f by 0.22 eV.", "substrate": {"about": "Its own lines are of a hole on one atom near the clean slab's middle, which is only 4 Å under its outermost atoms, moved by their initial-state shifts to the mean of that element's atoms there.", "binding_energy_eV": {"Si 2p3/2": {"r²SCAN": 103.99, "HSE06": 104.06, "PBEsol": 104.13}}, "electronic_permittivity_in_the_slab's_middle_in_r²SCAN": 10.7, "change_of_the_vacuum_level_from_the_clean_face's_in_r²SCAN_eV": 0.73}, "lines": [{"line": "O 1s", "atom": "O1", "which_is": "O in C5H3F6O2, bonded to C, and to Si of the surface", "atoms_like_it_with_itself": 1, "bond_lengths_ang": {"C": [1.43], "surface Si": [1.69]}, "hydrogen_bonds": ["accepted from O, 1.90 Å from the H"], "height_over_the_clean_face's_outermost_heavy_atom_ang": 1.7, "binding_energy_eV": {"r²SCAN": 536.98, "HSE06": 536.95, "PBEsol": 537.01}, "shifts": [{"from": "free Hhfac's O bonded to C", "eV": {"HSE06": -1.96, "PBEsol": -1.94}, "initial-state_part_in_r²SCAN_eV": -0.29, "final-state_part_in_r²SCAN_eV": -1.64}], "in_r²SCAN": {"bader_charge_without_and_with_the_hole_e": [-1.38, -0.82], "species'_gain_of_bader_electrons_with_the_hole": 0.19, "correction_for_the_hole's_images_already_included_eV": 2.79}}, {"line": "F 1s", "atom": "F2", "which_is": "F in C5H3F6O2, bonded to C", "atoms_like_it_with_itself": 6, "bond_lengths_ang": {"C": [1.34]}, "height_over_the_clean_face's_outermost_heavy_atom_ang": 4.6, "binding_energy_eV": {"r²SCAN": 692.78, "HSE06": 692.8, "PBEsol": 692.74}, "shifts": [{"from": "free Hhfac's F bonded to C (the mean of 6 such atoms, at 694.49 eV in r²SCAN, which lie from 694.41 to 694.63)", "eV": {"r²SCAN": -1.7, "HSE06": -1.74, "PBEsol": -1.7}, "initial-state_part_in_r²SCAN_eV": -0.8, "final-state_part_in_r²SCAN_eV": -0.9}], "in_r²SCAN": {"bader_charge_without_and_with_the_hole_e": [-0.66, 0.07], "species'_gain_of_bader_electrons_with_the_hole": 0.07, "range_of_the_like_atoms'_initial-state_shifts_from_this_one_eV": [-0.18, 0.12], "correction_for_the_hole's_images_already_included_eV": 3.4}}, {"line": "C 1s", "atom": "C3", "which_is": "C in C5H3F6O2, bonded to H, O and 2 C", "atoms_like_it_with_itself": 1, "bond_lengths_ang": {"H": [1.1], "O": [1.43], "C": [1.49, 1.53]}, "height_over_the_clean_face's_outermost_heavy_atom_ang": 2.6, "binding_energy_eV": {"r²SCAN": 291.95, "HSE06": 292.06, "PBEsol": 291.86}, "shifts": [{"from": "free Hhfac's C bonded to O and 2 C (the one at 294.47 eV in r²SCAN, 1.23, 1.43 and 1.54 Å from its heavy neighbours)", "eV": {"r²SCAN": -2.52, "HSE06": -2.67, "PBEsol": -2.5}, "initial-state_part_in_r²SCAN_eV": -1.05, "final-state_part_in_r²SCAN_eV": -1.47}], "in_r²SCAN": {"bader_charge_without_and_with_the_hole_e": [0.54, -0.55], "species'_gain_of_bader_electrons_with_the_hole": 0.16, "correction_for_the_hole's_images_already_included_eV": 2.99}}, {"line": "O 1s", "atom": "O4", "which_is": "O in C5H3F6O2, bonded to H and C", "atoms_like_it_with_itself": 1, "bond_lengths_ang": {"H": [0.97], "C": [1.34]}, "hydrogen_bonds": ["donated to O, 1.90 Å from the H"], "height_over_the_clean_face's_outermost_heavy_atom_ang": 3.3, "binding_energy_eV": {"r²SCAN": 538.21, "HSE06": 538.17, "PBEsol": 538.15}, "shifts": [{"from": "free Hhfac's O bonded to H and C", "eV": {"r²SCAN": -2.22, "HSE06": -2.24, "PBEsol": -2.24}, "initial-state_part_in_r²SCAN_eV": -1.13, "final-state_part_in_r²SCAN_eV": -1.09}], "in_r²SCAN": {"bader_charge_without_and_with_the_hole_e": [-1.18, -0.74], "species'_gain_of_bader_electrons_with_the_hole": 0.11, "correction_for_the_hole's_images_already_included_eV": 3.12}}, {"line": "C 1s", "atom": "C5", "which_is": "C in C5H3F6O2, bonded to 3 F and C", "atoms_like_it_with_itself": 2, "bond_lengths_ang": {"F": [1.34, 1.34, 1.35], "C": [1.51]}, "height_over_the_clean_face's_outermost_heavy_atom_ang": 4.4, "doubt": "Its energy was slow to settle, probably as electrons drifted into a level that the hole pulls down. So every functional's value may include some or all of that transfer, and a measured line may be split, or lie higher. ", "binding_energy_eV": {"r²SCAN": 297.05, "HSE06": 297.29, "PBEsol": 296.84}, "shifts": [{"from": "free Hhfac's C bonded to 3 F and C (the one at 299.11 eV in r²SCAN, 1.34, 1.34, 1.34 and 1.52 Å from its heavy neighbours)", "eV": {"r²SCAN": -2.06, "HSE06": -2.07, "PBEsol": -2.06}, "initial-state_part_in_r²SCAN_eV": -0.99, "final-state_part_in_r²SCAN_eV": -1.07}], "in_r²SCAN": {"bader_charge_without_and_with_the_hole_e": [1.87, 0.85], "species'_gain_of_bader_electrons_with_the_hole": 0.08, "correction_for_the_hole's_images_already_included_eV": 3.36}}, {"line": "C 1s", "atom": "C6", "which_is": "C in C5H3F6O2, bonded to 2 C and O", "atoms_like_it_with_itself": 1, "bond_lengths_ang": {"C": [1.34, 1.51], "O": [1.34]}, "height_over_the_clean_face's_outermost_heavy_atom_ang": 3.6, "binding_energy_eV": {"r²SCAN": 291.64, "HSE06": 291.74, "PBEsol": 291.59}, "shifts": [{"from": "free Hhfac's C bonded to O and 2 C (the one at 294.33 eV in r²SCAN, 1.31, 1.36 and 1.52 Å from its heavy neighbours)", "eV": {"r²SCAN": -2.69, "HSE06": -2.74, "PBEsol": -2.67}, "initial-state_part_in_r²SCAN_eV": -1.46, "final-state_part_in_r²SCAN_eV": -1.23}], "in_r²SCAN": {"bader_charge_without_and_with_the_hole_e": [0.41, -0.54], "species'_gain_of_bader_electrons_with_the_hole": 0.12, "correction_for_the_hole's_images_already_included_eV": 3.16}}, {"line": "C 1s", "atom": "C7", "which_is": "C in C5H3F6O2, bonded to H and 2 C", "atoms_like_it_with_itself": 1, "bond_lengths_ang": {"H": [1.08], "C": [1.34, 1.49]}, "height_over_the_clean_face's_outermost_heavy_atom_ang": 3.3, "binding_energy_eV": {"r²SCAN": 289.42, "HSE06": 289.49, "PBEsol": 289.44}, "shifts": [{"from": "free Hhfac's C bonded to H and 2 C", "eV": {"r²SCAN": -2.37, "HSE06": -2.35, "PBEsol": -2.36}, "initial-state_part_in_r²SCAN_eV": -0.94, "final-state_part_in_r²SCAN_eV": -1.43}], "in_r²SCAN": {"bader_charge_without_and_with_the_hole_e": [0.19, -1.2], "species'_gain_of_bader_electrons_with_the_hole": 0.11, "correction_for_the_hole's_images_already_included_eV": 3.14}}, {"line": "Si 2p3/2", "atom": "Si8", "which_is": "surface Si bonded to 3 Si, and to O of the species", "atoms_like_it_with_itself": 1, "bond_lengths_ang": {"Si": [2.34, 2.36, 2.36], "species O": [1.69]}, "height_over_the_clean_face's_outermost_heavy_atom_ang": 0.0, "binding_energy_eV": {"r²SCAN": 104.94, "HSE06": 105.03, "PBEsol": 104.98}, "shifts": [{"from": "the substrate's own line", "eV": {"r²SCAN": 0.95, "HSE06": 0.97, "PBEsol": 0.85}, "initial-state_part_in_r²SCAN_eV": 0.64, "final-state_part_in_r²SCAN_eV": 0.31}], "in_r²SCAN": {"bader_charge_without_and_with_the_hole_e": [0.77, -0.36], "correction_for_the_hole's_images_already_included_eV": 2.48}}], "agreement_of_the_functionals": {"shifts_whose_sign_they_agree_on": 8, "shifts_whose_sign_they_disagree_on": 0, "their_mean_span": "0.06 eV, or 3% of the shifts' mean size"}, "clean_face's_top_atoms'_binding_energies_in_r²SCAN_eV": ["Si bonded to H and 3 Si, 0.0 Å deep: 104.18", "Si bonded to 4 Si, 0.8 Å deep: 104.00"], "structure": {"about": "In Å, with z along the outward normal. The atoms with lines are numbered, and the rest of the species and the slab's nearest atoms follow.", "cell_ang": [[11.531, 0.0, 0.0], [-5.766, 9.986, 0.0], [0.0, 0.0, 25.0]], "atoms": ["O1 0.00 0.00 0.00", "F2 0.97 -3.90 2.94", "C3 -0.87 -0.70 0.88", "O4 2.00 -0.80 1.65", "C5 1.78 -2.86 2.74", "C6 1.12 -1.76 1.94", "C7 -0.18 -1.81 1.61", "Si8 -0.14 -0.06 -1.68", "H -1.74 -1.10 0.34", "F 2.17 -2.40 3.94", "F 2.88 -3.31 2.12", "C -1.43 0.33 1.86", "F -0.46 0.92 2.56", "F -2.11 1.29 1.22", "F -2.28 -0.25 2.72", "H -0.77 -2.66 1.93", "H 1.56 -0.15 1.08", "Si 1.78 1.05 -2.46", "Si -2.08 1.05 -2.42", "Si -0.16 -2.29 -2.43", "H -2.11 -3.44 -0.20", "H -2.10 3.36 -0.20", "H 3.72 -0.05 -0.20", "H -4.06 -0.09 -0.20", "H 1.77 -3.45 -0.21", "Si -2.09 -3.41 -1.70", "Si -4.02 -0.07 -1.69", "Si 3.70 -0.07 -1.69", "Si -2.09 3.28 -1.69", "H -0.16 6.59 -0.19"]}, "run_times": ["the ground state of a slab in VASP, in PBEsol and then r²SCAN, with its answer to a field (87 atoms): 443 s on 16 vCPUs (Intel Xeon).", "the ground state of a slab in VASP, in PBEsol and then r²SCAN and then HSE06 (87 atoms): 899 s on 16 vCPUs (AMD EPYC).", "a core hole of a slab in VASP, in PBEsol and then r²SCAN, 8 runs (87 atoms): 249 to 395 s each on 16 vCPUs (AMD EPYC, Intel Xeon).", "a core hole of a slab in VASP, in PBEsol and then r²SCAN and then HSE06, 8 runs (87 atoms): 359 to 601 s each on 16 vCPUs (AMD EPYC, Intel Xeon)."]}